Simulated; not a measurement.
{"title": "Co-reactant's ligand exchange, on hydroxylated rutile SnO₂(110), with 4.7 terminal OH and 4.7 bridging OH per nm²: first GaCl₃ monomer binds at O–H and loses Cl as HCl; and in this step H₂O replaces the grafted group's Cl with OH, releasing HCl", "sort": "co-reactant's ligand exchange", "process": "Steps of this sort occur in a co-reactant's half-cycle of atomic layer deposition. These molecules and this surface are one of many combinations that were calculated for comparison, and need not be a working process.", "equation": "O–GaCl₂* + H₂O → O–GaCl(OH)* + HCl", "notation": "A star marks what is bound to the surface. The atoms before a grafted atom count the surface's hydrogens that its ligands have taken, and it may be bonded to more.", "surface": "hydroxylated rutile SnO₂(110), with 4.7 terminal OH and 4.7 bridging OH per nm², carrying the product of O–H* + GaCl₃ → O–GaCl₂* + HCl. Its Ga atom is bonded to one O and one OH of the face's own", "molecules": ["GaCl₃, gallium trichloride", "H₂O, water", "HCl, hydrogen chloride"], "series": [{"series": "on several surfaces: first GaCl₃ monomer binds at X–H and loses Cl as HCl; and in this step H₂O replaces the grafted group's Cl with OH, releasing HCl", "what_changes": "the surface", "here": "hydroxylated rutile SnO₂(110), with 4.7 terminal OH and 4.7 bridging OH per nm²"}, {"series": "on hydroxylated rutile SnO₂(110), with 4.7 terminal OH and 4.7 bridging OH per nm²: first MCl₃ binds at O–H and loses Cl as HCl; and in this step H₂O replaces the grafted group's Cl with OH, releasing HCl", "what_changes": "the central atom M", "here": "Ga"}, {"series": "on hydroxylated rutile SnO₂(110), with 4.7 terminal OH and 4.7 bridging OH per nm²: first GaL₃ binds at O–H and loses L as HL; and in this step H₂O replaces the grafted group's L with OH, releasing HL", "what_changes": "the ligand L", "here": "Cl"}], "method": {"slab": "The slab was cut from the bulk crystal, with 4 trilayers, of which the lowest 2 are held. Water was split on it, at places that were sought with the learned potential PET-MAD and ranked in r²SCAN+rVV10. Its back has the same ending, which is held too. The cell has r²SCAN+rVV10's own lattice constants. Binding on this face changes with the number of layers. On the bare slab, split water is bound about 0.1 eV (6%) more weakly than with five or six. For this record DFT relaxed all but the 90 held atoms of the slab's 182 (GaSn₄₈H₂₃O₁₀₈Cl₂), in a periodic cell of 11.71 by 11.71 Å at 70° (1.29 nm²) that is 30 Å high.", "dft": "Plane-wave PAW DFT in our DFT code, with a cutoff of 540 eV (around which the plane waves fade out), the Γ point alone, Gaussian smearing of 0.01 eV and a dipole correction. Each gas is one molecule in a box, at the same cutoff. Structures were converged on r²SCAN+rVV10's own forces, to 0.03 eV/Å unless a doubt says otherwise, by our optimiser, in which a learned potential only chooses the next point. Each energy is then a single point with a search for lower electronic states, magnetic ones included. The values in HSE06-D3(BJ), rev-vdW-DF2 and RPBE are such single points on r²SCAN+rVV10's structures, and not those methods' own minima or saddles. RPBE has no dispersion term, so can put a state that dispersion binds, as it does a large adsorbed molecule, far too high.", "search": "Paths were searched with the potential PET-MAD (PET-MAD-S 1.6, learned from r²SCAN without spin), with D3(BJ) added. From 8 choices of reacting atoms it relaxed 216 poses with the bonds half made, tried to climb from 35 of them to saddles, and drove the bonds from 20 other starts, and found 31 paths, repeats included. The choices were of these sorts: at the grafted Ga, with the molecule's hydrogen going straight to the Cl; at the grafted Ga, with the molecule's proton passed on by an OH bonded to one Sn; at the grafted Ga, with the molecule's proton passed on by an OH bonded to two Sn; at the grafted Ga, with the molecule's proton passed on by an OH bonded to one Ga and one Sn. A second learned potential made 155 further searches for saddles and relaxed 200 poses of the adsorbed gas. 9 of the lowest paths were then tried in DFT. The record gives one that runs downhill from the gas if there is one, and otherwise the lowest, preferring those without side reactions. Each saddle has a negative curvature in DFT, and was followed down on both sides. A lower path, or another reaction altogether, may exist. Any barrier between the gas and the path's start wasn't searched for in DFT.", "zero_point_terms": "They are harmonic, from the vibrations of 10 atoms at and around the reacting bonds, with all the others held. Each is for r²SCAN+rVV10's own states, and needn't suit a method whose value is between others.", "warnings": "The optimiser's points go through the program's interface for dynamics, which can warn of a trajectory's energy whenever the search jumps to an unrelated structure. A real change of electronic state at a given structure shows against its single point, and is then listed as a doubt."}, "known_errors": ["This sort of step missed our check against measurements. Against 4 measured apparent activation energies, of silanes with silica's OH and of water with Al–CH₃, with zero-point terms added, r²SCAN+rVV10 was off by 0.27 eV on average (31% of their mean size), and too low in 2. On the same structures the error was 0.26 eV (30%) in HSE06-D3(BJ), 0.28 eV (33%) in rev-vdW-DF2, 0.48 eV (56%) in RPBE. Of 5 differences over 0.3 eV between those cases, r²SCAN+rVV10 had the right sign in 3, and was off by 0.45 eV (55%) on average. One reference was measured in supercritical CO₂, and one is our slope through two measured rates. No barrier of a metal precursor, or on a nitride, was checked. As a rough test of energies, one molecule's ligand exchanges in r²SCAN+rVV10 released this share of a whole cycle's measured heat, which includes the film's condensation: 72% for Al₂O₃.", "In 97 random steps of this kind, searched with one potential, a second search with twice the tries found a path more than 0.1 eV lower, or one with no barrier, in 16, where barriers averaged 0.9 eV. Three slower ones hadn't ended, and neither search can find a mechanism that wasn't among its routes.", "On our structures, mostly of non-metals, VASP's single points repeated 133 of r²SCAN+rVV10's barriers to 0.008 eV on average (1% of their mean size), and 159 reaction energies to 0.012 eV (1%). A finer k-mesh moved such values by under 0.01 eV on average (under 1%), and by 0.17 eV at most.", "Energies are electronic ones, extrapolated to no smearing, with no zero-point, thermal or entropy terms and no spin–orbit coupling. They hold for this slab and coverage, and the slab's size wasn't varied for this case."], "reacting_bonds": {"site_and_mechanism": "at the grafted Ga, with the molecule's hydrogen going straight to the Cl", "bonds_to_form": ["H184–Cl182", "Ga180–O183"], "bonds_to_break": ["O183–H184"], "bonds_free_to_break_or_stay": ["Ga180–Cl182"]}, "outcome": "One saddle was found on the path. The path's largest rise is from the adsorbed complex to the products apart.", "values": [{"quantity": "barrier", "definition": "The energy of the saddle less that of the adsorbed complex. The path itself starts 0.34 eV above the latter, and no barrier between those two was calculated.", "eV": {"r²SCAN+rVV10": 0.94, "HSE06-D3(BJ)": 1.05, "rev-vdW-DF2": 0.91, "RPBE": 0.96}, "agreement": "The slab's 3 methods with dispersion span 0.14 eV, or 15% of r²SCAN+rVV10's value.", "zero_point_term_to_add_eV": {"r²SCAN+rVV10": -0.15}}, {"quantity": "saddle's energy from the gas", "definition": "The energy of the saddle less that of the reactants apart. It's negative where the saddle lies below the gas's level.", "eV": {"r²SCAN+rVV10": 0.14, "HSE06-D3(BJ)": 0.27, "rev-vdW-DF2": 0.19, "RPBE": 0.64}, "agreement": "The slab's 3 methods with dispersion agree on the sign, and span 0.13 eV, or 93% of r²SCAN+rVV10's value. RPBE, without dispersion, has the same sign as r²SCAN+rVV10.", "zero_point_term_to_add_eV": {"r²SCAN+rVV10": -0.07}}, {"quantity": "reverse barrier", "definition": "The energy of the saddle less that of the path's end.", "eV": {"r²SCAN+rVV10": 0.04, "HSE06-D3(BJ)": 0.07, "rev-vdW-DF2": 0.06, "RPBE": 0.14}, "agreement": "The slab's 3 methods with dispersion span 0.03 eV.", "zero_point_term_to_add_eV": {"r²SCAN+rVV10": -0.06}}, {"quantity": "largest rise", "definition": "Each method's own largest rise from one state to a later one, between the reactants and the products, among the states that it calculated. In r²SCAN+rVV10 it's from the adsorbed complex to the products apart.", "eV": {"r²SCAN+rVV10": 1.19, "HSE06-D3(BJ)": 1.23, "rev-vdW-DF2": 1.1, "RPBE": 0.96}, "agreement": "The slab's 3 methods with dispersion span 0.13 eV, or 11% of r²SCAN+rVV10's value.", "zero_point_term_to_add_eV": {"r²SCAN+rVV10": -0.13}}, {"quantity": "adsorption energy", "definition": "The energy of the adsorbed complex less that of the reactants apart. It's negative where the gas binds, before it reacts. Only places near the reacting sites were searched.", "eV": {"r²SCAN+rVV10": -0.8, "HSE06-D3(BJ)": -0.78, "rev-vdW-DF2": -0.72, "RPBE": -0.32}, "agreement": "The slab's 3 methods with dispersion agree on the sign, and span 0.08 eV, or 10% of r²SCAN+rVV10's value. RPBE, without dispersion, has the same sign as r²SCAN+rVV10.", "zero_point_term_to_add_eV": {"r²SCAN+rVV10": 0.08}}, {"quantity": "reaction energy", "definition": "The energy of the products apart less that of the reactants apart. It's negative where the step releases energy. The surface after was relaxed from this path's end, and may not be in its lowest form.", "eV": {"r²SCAN+rVV10": 0.39, "HSE06-D3(BJ)": 0.45, "rev-vdW-DF2": 0.38, "RPBE": 0.41}, "agreement": "The slab's 3 methods with dispersion agree on the sign, and span 0.07 eV, or 18% of r²SCAN+rVV10's value. RPBE, without dispersion, has the same sign as r²SCAN+rVV10.", "zero_point_term_to_add_eV": {"r²SCAN+rVV10": -0.04}}, {"quantity": "reaction energy to the lowest product found", "definition": "The same equation's energy, to the lowest product of a separate search over sites and conformers, which a learned potential proposed and DFT relaxed. No path to that product was calculated. This case's series take this value. Its route or site, before it relaxed: at the grafted Ga, with the molecule's hydrogen going straight to the Cl. In it Ga180 is bonded to O183, O161, O173 and Cl182; O183 is bonded to H185 and Ga180.", "eV": {"r²SCAN+rVV10": 0.27, "HSE06-D3(BJ)": 0.33, "rev-vdW-DF2": 0.24, "RPBE": 0.28}, "agreement": "The slab's 3 methods with dispersion agree on the sign, and span 0.09 eV, or 33% of r²SCAN+rVV10's value. RPBE, without dispersion, has the same sign as r²SCAN+rVV10."}, {"quantity": "reaction energy before anything leaves", "definition": "The energy of the path's end less that of the reactants apart.", "eV": {"r²SCAN+rVV10": 0.1, "HSE06-D3(BJ)": 0.2, "rev-vdW-DF2": 0.12, "RPBE": 0.5}, "agreement": "The slab's 3 methods with dispersion agree on the sign, and span 0.10 eV. RPBE, without dispersion, has the same sign as r²SCAN+rVV10.", "zero_point_term_to_add_eV": {"r²SCAN+rVV10": -0.01}}, {"quantity": "desorption energy of what leaves", "definition": "The energy of the products apart less that of the path's end. It includes the surface's relaxation afterwards, and no barrier to it was searched for.", "eV": {"r²SCAN+rVV10": 0.29, "HSE06-D3(BJ)": 0.25, "rev-vdW-DF2": 0.26, "RPBE": -0.09}, "agreement": "The slab's 3 methods with dispersion agree on the sign, and span 0.04 eV, or 14% of r²SCAN+rVV10's value. RPBE, without dispersion, has the opposite sign to r²SCAN+rVV10.", "zero_point_term_to_add_eV": {"r²SCAN+rVV10": -0.03}}], "rate_constants": {"about": "log₁₀ of rates in s⁻¹ over one saddle at one site, by harmonic transition-state theory. Each takes its method's energies, and r²SCAN+rVV10's quantum vibrations of the atoms that the zero-point terms cover, with those under 50 cm⁻¹ raised to that. The spread is that of the methods with dispersion. It isn't the whole error, since tunnelling, other paths, anharmonic motion and the other atoms' entropy are left out. None is given where a barrier is too low for the theory, or from a molecule that the method binds by under 3kT. They haven't been checked against measurements, and aren't rates of growth or etching.", "tables": [{"of": "From the gas over the saddle. It's for a free site and an ideal gas at 1 Torr, and holds while adsorbed molecules mostly desorb again. None is given where they would mostly fill the site. The products lie above this saddle, so the whole step can be far slower.", "rates": [{"celsius": 100, "log10_per_second": {"r²SCAN+rVV10": 1.9, "HSE06-D3(BJ)": 0.2, "rev-vdW-DF2": 1.3, "RPBE": -4.8}, "spread_in_decades": 1.7}, {"celsius": 200, "log10_per_second": {"r²SCAN+rVV10": 2.1, "HSE06-D3(BJ)": 0.7, "rev-vdW-DF2": 1.6, "RPBE": -3.2}, "spread_in_decades": 1.4}, {"celsius": 300, "log10_per_second": {"r²SCAN+rVV10": 2.3, "HSE06-D3(BJ)": 1.1, "rev-vdW-DF2": 1.8, "RPBE": -2.1}, "spread_in_decades": 1.2}, {"celsius": 400, "log10_per_second": {"r²SCAN+rVV10": 2.4, "HSE06-D3(BJ)": 1.4, "rev-vdW-DF2": 2.0, "RPBE": -1.4}, "spread_in_decades": 1.0}]}, {"of": "From the adsorbed complex over the saddle. The molecule can desorb instead, so this doesn't rank gases by how readily they react. The products lie above this saddle, so the whole step can be far slower.", "rates": [{"celsius": 100, "log10_per_second": {"r²SCAN+rVV10": 2.5, "HSE06-D3(BJ)": 1.1, "rev-vdW-DF2": 2.9, "RPBE": 2.3}, "spread_in_decades": 1.8}, {"celsius": 200, "log10_per_second": {"r²SCAN+rVV10": 4.9, "HSE06-D3(BJ)": 3.7, "rev-vdW-DF2": 5.2, "RPBE": 4.7}, "spread_in_decades": 1.5}, {"celsius": 300, "log10_per_second": {"r²SCAN+rVV10": 6.4, "HSE06-D3(BJ)": 5.5, "rev-vdW-DF2": 6.7, "RPBE": 6.2}, "spread_in_decades": 1.2}, {"celsius": 400, "log10_per_second": {"r²SCAN+rVV10": 7.5, "HSE06-D3(BJ)": 6.7, "rev-vdW-DF2": 7.7, "RPBE": 7.3}, "spread_in_decades": 1.0}]}]}, "states": {"about": "All of these are r²SCAN+rVV10's, unless a key names another method. An atom's number is its place in the cell, and a bonded neighbour is any atom within about 1.3 times the sum of the covalent radii, which at a saddle can be a mere contact. Energies count from the surface before the step, with any arriving gas far away. An imaginary wavenumber is from DFT's curvature along a direction that the optimiser's model gave, so its size is a lower limit. Stiff vibrations are the harmonic ones above 1300 cm⁻¹, of the atoms around the reacting bonds alone. A slab's gap and edges are those of the whole thin slab at its k-points, surface states and underside included, so they aren't the material's own. Where a molecule has no bound empty level, its LUMO is a state of its box. The dipole is the whole cell's, and is positive where its positive end is on top.", "in_order": [{"state": "the surface before the step", "is": "a minimum", "lengths_Å": {"Ga180–Cl182": 2.14}, "stiff_vibrations_per_cm": [3339, 3556], "bonded_neighbours_Å": {"Ga180": "O161 1.87, O173 1.91, Cl181 2.14, Cl182 2.14", "Cl182": "Ga180 2.14"}, "bader_charges_e": {"Ga180": 1.8, "Cl182": -0.59}, "gap_eV": {"r²SCAN+rVV10": 2.2, "HSE06-D3(BJ)": 3.09}, "band_edges_from_the_vacuum_eV": {"r²SCAN+rVV10": {"highest_filled": -7.93, "lowest_empty": -5.73}, "HSE06-D3(BJ)": {"highest_filled": -8.63, "lowest_empty": -5.54}}, "dipole_e_Å": -0.39}, {"state": "the arriving gas", "is": "a molecule of H₂O", "lengths_Å": {"O183–H184": 0.96}, "stiff_vibrations_per_cm": [1642, 3811, 3913], "bonded_neighbours_Å": {"O183": "H184 0.96, H185 0.96", "H184": "O183 0.96"}, "bader_charges_e": {"O183": -1.13, "H184": 0.57}, "homo_lumo_gap_eV": {"r²SCAN+rVV10": 7.22, "HSE06-D3(BJ)": 7.97}}, {"state": "the adsorbed complex", "is": "a minimum off the path, the lowest that was found with the gas whole, which may lie at another site", "energy_eV": -0.8, "lengths_Å": {"O183–H184": 0.99, "O183–H174": 1.49, "H184–O171": 1.67}, "stiff_vibrations_per_cm": [1382, 1635, 2421, 3190, 3573, 3824], "bonded_neighbours_Å": {"O171": "H178 0.97, Sn142 2.00", "H174": "O173 1.04", "O183": "H185 0.96, H184 0.99", "H184": "O183 0.99"}, "bader_charges_e": {"O171": -1.25, "H174": 0.66, "O183": -1.2, "H184": 0.65, "sum over the atoms from the gas": 0.03}, "gap_eV": {"r²SCAN+rVV10": 2.17, "HSE06-D3(BJ)": 3.09}, "dipole_e_Å": -0.44}, {"state": "the path's start", "is": "a minimum", "energy_eV": -0.46, "lengths_Å": {"H184–Cl182": 2.5, "Ga180–O183": 1.99, "O183–H184": 0.97, "Ga180–Cl182": 2.25}}, {"state": "the saddle", "is": "a saddle", "energy_eV": 0.14, "lengths_Å": {"H184–Cl182": 1.54, "Ga180–O183": 1.84, "O183–H184": 1.23, "Ga180–Cl182": 3.51}, "angles_deg": {"O183–H184–Cl182": 167, "Ga180–Cl182–H184": 37, "H184–O183–Ga180": 105, "Cl182–Ga180–O183": 51}, "imaginary_wavenumber_per_cm": 264, "stiff_vibrations_per_cm": [1378, 3426, 3649, 3747], "bonded_neighbours_Å": {"Ga180": "O183 1.84, O161 1.85, O173 1.92, Cl181 2.12", "Cl182": "H184 1.54", "O183": "H185 0.98, H184 1.23, Ga180 1.84", "H184": "O183 1.23, Cl182 1.54"}, "bader_charges_e": {"Ga180": 1.89, "Cl182": -0.66, "O183": -1.23, "H184": 0.54}, "gap_eV": {"r²SCAN+rVV10": 1.2, "HSE06-D3(BJ)": 2.01}, "dipole_e_Å": -0.54}, {"state": "the path's end", "is": "a minimum", "energy_eV": 0.1, "lengths_Å": {"H184–Cl182": 1.35, "Ga180–O183": 1.8, "O183–H184": 1.57, "Ga180–Cl182": 3.73}, "stiff_vibrations_per_cm": [1989, 3562, 3614, 3741], "bonded_neighbours_Å": {"Ga180": "O183 1.80, O161 1.87, O173 1.93, Cl181 2.13", "Cl182": "H184 1.35", "O183": "H185 0.97, Ga180 1.80", "H184": "Cl182 1.35"}, "bader_charges_e": {"Ga180": 1.89, "Cl182": -0.5, "O183": -1.24, "H184": 0.44}, "gap_eV": {"r²SCAN+rVV10": 1.72, "HSE06-D3(BJ)": 2.6}, "dipole_e_Å": -0.53}, {"state": "the surface after the step", "is": "a minimum", "lengths_Å": {"Ga180–O183": 1.81}, "stiff_vibrations_per_cm": [3233, 3585, 3691], "bonded_neighbours_Å": {"Ga180": "O183 1.81, O161 1.87, O173 1.94, Cl181 2.13", "O183": "H185 0.99, Ga180 1.81"}, "bader_charges_e": {"Ga180": 1.88, "O183": -1.26}, "gap_eV": {"r²SCAN+rVV10": 2.26, "HSE06-D3(BJ)": 3.35}, "band_edges_from_the_vacuum_eV": {"r²SCAN+rVV10": {"highest_filled": -7.83, "lowest_empty": -5.57}, "HSE06-D3(BJ)": {"highest_filled": -8.73, "lowest_empty": -5.38}}, "dipole_e_Å": -0.28}, {"state": "the leaving gas", "is": "a molecule of HCl", "lengths_Å": {"H184–Cl182": 1.28}, "stiff_vibrations_per_cm": [2973], "bonded_neighbours_Å": {"Cl182": "H184 1.28", "H184": "Cl182 1.28"}, "bader_charges_e": {"Cl182": -0.29, "H184": 0.29}, "homo_lumo_gap_eV": {"r²SCAN+rVV10": 7.77, "HSE06-D3(BJ)": 8.29}}]}, "structures": {"about": "Positions in Å of the reacting groups and the atoms that hold them, with the vacuum along +z. The slab is periodic in its plane, so two bonded atoms may be printed a cell apart. The minima and saddles are r²SCAN+rVV10's.", "the path's start": "O161 4.11 10.87 19.76; O173 5.66 8.73 20.51; Ga180 4.43 10.16 21.48; Cl181 6.09 10.91 22.64; Cl182 2.61 11.15 22.36; O183 3.73 8.45 22.23; H184 2.95 8.70 22.74; H185 3.46 7.72 21.57", "the saddle": "O161 4.08 10.91 19.78; O173 5.73 8.58 20.57; Ga180 4.68 10.02 21.29; Cl181 5.86 11.19 22.61; Cl182 1.52 11.20 22.26; O183 3.32 9.12 22.12; H184 2.41 9.93 22.21; H185 3.10 8.26 21.69", "the path's end": "O161 4.08 10.91 19.80; O173 5.76 8.56 20.56; Ga180 4.68 9.98 21.30; Cl181 5.91 11.21 22.53; Cl182 1.33 11.19 22.43; O183 3.34 9.11 22.15; H184 2.17 10.14 22.34; H185 3.18 8.24 21.76"}, "run_times": ["search for the lowest product with the learned potential PET-MAD and D3(BJ), 2 runs (184 to 185 atoms): 725 to 889 s each on 16 vCPUs (AMD EPYC).", "first guesses at the step's saddles with the learned potential PET-MAD and D3(BJ), 2 runs (184 to 185 atoms): 672 to 734 s each on 16 vCPUs (AMD EPYC).", "relaxations with a learned potential, and not DFT, 3 runs (182 to 185 atoms): 39 to 47 s each on one shared H100.", "checks of the proposed structures with the learned potential PET-MAD and D3(BJ), 3 runs (184 to 185 atoms): 64 to 1,079 s each on 8 vCPUs (AMD EPYC, Intel Xeon).", "r²SCAN+rVV10 relaxation in our DFT code, with the learned potential PET-MAD choosing the steps, 15 runs (180 to 185 atoms): 64 to 236 s each on 16 vCPUs (AMD EPYC, Intel Xeon).", "r²SCAN+rVV10 single point in our DFT code, with a search for lower electronic states, 18 runs (180 to 185 atoms): 94 to 435 s each on 16 vCPUs (AMD EPYC, AMD EPYC 9755, Intel Xeon, Intel Xeon 6975P-C).", "r²SCAN+rVV10 relaxation of a molecule in our DFT code, with the learned potential PET-MAD choosing the steps, 3 runs (2 to 4 atoms): 12 to 26 s each on 8 vCPUs (AMD EPYC, Intel Xeon).", "r²SCAN+rVV10 single point of a molecule in our DFT code, with a search for lower electronic states, 3 runs (2 to 4 atoms): 15 to 34 s each on 8 vCPUs (AMD EPYC, AMD EPYC 9755, Intel Xeon).", "relaxations with the learned potential PET-MAD and D3(BJ), 2 runs (182 to 183 atoms): 110 to 159 s each on 16 vCPUs (Intel Xeon).", "search for the step's paths with the learned potential PET-MAD and D3(BJ) (185 atoms): 8,110 s on 16 vCPUs (AMD EPYC).", "searches for saddles and their ends with a learned potential, and not DFT, 3 runs (185 atoms): 33 to 456 s each on one shared H100.", "turning groups about their bonds, with no energies: 3 s on 4 vCPUs (AMD EPYC).", "r²SCAN+rVV10 search for saddles and their ends in our DFT code, with the learned potential PET-MAD choosing the steps (185 atoms): 3,166 s on 16 vCPUs (Intel Xeon).", "rev-vdW-DF2 single point in our DFT code, with a search for lower electronic states, 2 runs (182 to 183 atoms): 58 to 135 s each on 16 vCPUs (AMD EPYC, Intel Xeon Platinum 8488C).", "RPBE single point in our DFT code, with a search for lower electronic states, 2 runs (182 to 183 atoms): 95 to 114 s each on 16 vCPUs (AMD EPYC 9755, Intel Xeon).", "HSE06-D3(BJ) single point in our DFT code, with a search for lower electronic states, 2 runs (182 to 183 atoms): 20 s each on one H100.", "ωB97M-V single point in our DFT code, with a search for lower electronic states (183 atoms): 36 s on one H100.", "rev-vdW-DF2 single point of a molecule in our DFT code, with a search for lower electronic states, 2 runs (2 to 3 atoms): 11 to 13 s each on 8 vCPUs (AMD EPYC, AMD EPYC 9755).", "RPBE single point of a molecule in our DFT code, with a search for lower electronic states, 2 runs (2 to 3 atoms): 6 s each on 8 vCPUs (AMD EPYC, AMD EPYC 9755).", "HSE06-D3(BJ) single point of a molecule in our DFT code, with a search for lower electronic states, 2 runs (2 to 3 atoms): 12 to 15 s each on 8 vCPUs (AMD EPYC, AMD EPYC 9755).", "rev-vdW-DF2 single points on 4 structures in our DFT code, with a search for lower electronic states (185 atoms): 424 s on 16 vCPUs (AMD EPYC).", "RPBE single points on 4 structures in our DFT code, with a search for lower electronic states (185 atoms): 649 s on 16 vCPUs (Intel Xeon).", "HSE06-D3(BJ) single points on 4 structures in our DFT code, with a search for lower electronic states (185 atoms): 82 s on one H100.", "r²SCAN+rVV10 force constants by finite differences in our DFT code, 5 runs (182 to 185 atoms): 481 to 868 s each on 16 vCPUs (AMD EPYC).", "r²SCAN+rVV10 force constants by finite differences in our DFT code, 2 runs (2 to 3 atoms): 30 to 35 s each on 8 vCPUs (AMD EPYC)."]}